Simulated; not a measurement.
{"formula": "Sr2YFe2AlO7", "space_group": "Ima2", "property": "magnetic ordering temperature, exchange couplings and magnons", "method": {"name": "r²SCAN linear response, with a classical Monte Carlo", "program": "The DFT code and UppASD 6.0.2"}, "notes": ["These values belong to the calculated collinear order, which may well not be the real one, and another order would have others.", "The spins are turned slightly, with all the electrons free to relax, and the energy is mapped on E = −Σ J e·e over pairs of unit vectors, so a positive J favours parallel spins.", "The magnons are from linear spin-wave theory without anisotropy.", "The response leaves out the U with which the crystal was relaxed.", "The Curie–Weiss temperature is much rougher than an ordering temperature, and can have the wrong sign where couplings compete.", "A coupling's neighbours are the number of such pairs that an atom of its first site has, on average.", "With the same couplings, quantum spins S would have mean-field and Curie–Weiss temperatures (S + 1)/S times as large as these classical ones.", "The remaining notes are on the crystal's structure and ground state.", "In our tests on oxides, the gap in r²SCAN with a U missed measured ones by 0.5 eV on average, and was about as often too wide as too narrow.", "r²SCAN+U can choose the wrong magnetic order, or give one to a crystal that really has none."], "caution": "Some of these results are doubtful; see the notes after them.", "values": {"neel_temperature_K": 179, "mean_field_temperature_K": 298, "curie_weiss_temperature_K": -183, "model_keeps_the_order": true, "magnon_bandwidth_meV": 48, "fastest_magnon_speed_km_per_s": 14, "slowest_magnon_speed_km_per_s": 5.4, "mean_spins_with_what_they_induce_μB": {"Fe": 3.89}, "chief_couplings": [{"pair": "Fe–Fe", "distance_Å": 3.55, "neighbours": 1, "spins": "parallel", "J_meV": 14.2}, {"pair": "Fe–Fe", "distance_Å": 3.95, "neighbours": 2, "spins": "opposed", "J_meV": -20.6}, {"pair": "Fe–Fe", "distance_Å": 4.03, "neighbours": 2, "spins": "opposed", "J_meV": -10.7}, {"pair": "Fe–Fe", "distance_Å": 5.34, "neighbours": 2, "spins": "opposed", "J_meV": 0.8}, {"pair": "Fe–Fe", "distance_Å": 5.34, "neighbours": 2, "spins": "opposed", "J_meV": -0.1}, {"pair": "Fe–Fe", "distance_Å": 5.53, "neighbours": 2, "spins": "parallel", "J_meV": 0.49}, {"pair": "Fe–Fe", "distance_Å": 7.38, "neighbours": 1, "spins": "opposed", "J_meV": -0.7}]}, "structure": {"cell": {"a": 21.856, "b": 5.763, "c": 5.529}, "sites": [["Sr", "8c", 0.1558, 0.0207, 0], ["Y", "4a", 0, 0, 0.0243], ["Fe", "8c", 0.0812, 0.5049, 1.0072], ["Al", "4b", 0.25, 0.5719, 0.0086], ["O", "4b", 0.25, 0.6803, 0.3119], ["O", "8c", 0.063, 0.2017, 0.7775], ["O", "8c", 0.0724, 0.7037, 0.7208], ["O", "8c", 0.1806, 0.0693, 0.4604]], "relaxed_in": "r²SCAN+U (U = 2.5 eV on Fe)", "starting_structure": "a calculated one from the Materials Project"}, "ground_state": {"method": "r²SCAN+U", "program": "dft", "energy_above_hull_meV_per_atom": 62, "magnetic_order": "antiferromagnetic"}, "notes_on_the_results": {"notes": ["In this calculation it is an insulator.", "All of one atom's couplings add up to: Fe +76.9 meV. In such a sum each counts as positive where it favours this order. The model fades them out between 7 and 14 Å, and each sum is of the faded ones, though the chief couplings are given whole. In the model, parallel spins lie 62 meV per spin above this order, with the structure held.", "In the model this order is stable against every small turn, so no spiral, canting or other order lies lower.", "In one direction its order has next to no stiffness, since its layers or chains are hardly coupled or since couplings cancel, and a lone layer or chain of such spins never quite orders. So the Monte Carlo's figure is only an estimate: the temperature at which the order spreads across the finite sample that was simulated, or across one of its layers. Whether and where the real crystal orders would depend on its anisotropy and on quantum fluctuations, which are left out.", "The response is on a k-mesh of 72 points, with a smearing of 0.05 eV.", "For Cr, Mn, Fe and Ni, r²SCAN's couplings are usually too strong (judging by Alaei et al., arXiv:2504.15764). Classical spins order too low, which partly hides that in the temperature.", "The remaining notes are on the crystal's structure and ground state.", "The lowest calculated mixture of competing phases rests on the fitted energy of Fe, with which that metal's compounds are usually off by 0.1 eV for each of its atoms, and seldom by over 0.3. Alloys and other metal-rich compounds of Fe are left out in r²SCAN+U, and one of them might lower the mixture."]}, "run_times": {"this_property": ["r²SCAN single point (26 atoms, 48 k-points, spin-polarised, light settings): 27 s on 16 vCPUs (AMD EPYC).", "r²SCAN single point with exchange couplings (26 atoms, 72 k-points, spin-polarised): 5.6 min on 16 vCPUs (Intel Xeon).", "UppASD, classical Heisenberg Monte Carlo temperature scan with the model's ground state and spin waves (4 spins and 248 couplings per cell, supercells of some thousands of spins): 2.5 min on 2 vCPUs (AMD EPYC).", "Together these used 1.7 vCPU-hours."]}}